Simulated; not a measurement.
{"formula": "ZnGa2O4", "space_group": "Fd-3m", "property": "point defect", "of": {"defect": "Mg on Ga's site"}, "method": {"name": "HSE06 supercell at one k-point, with the atoms held where r²SCAN left them after a search in PBEsol, and corrected for its size", "program": "VASP 6.6.1, with our DFT code for the band gap and the permittivities, and pydefect 0.10.1 for the correction", "known_error": "Only two deep acceptors' levels were checked, which were 0.06 and 0.13 eV deeper than measured; it binds localised holes less deeply than our study in r²SCAN, by up to 2 eV in the widest gaps."}, "notes": ["Charges from +1 to −1 were calculated, in a supercell of 84 atoms whose images lie 10.2 Å apart. There, at one mean-value k-point, away from Γ, VASP relaxed seven defect structures with PBEsol, and then, with r²SCAN, the best at each charge that the defect held. A relaxation stops, often at its first step in the second functional, once it is predicted to gain under 4 meV more in the first or 8 meV in the second, and that gain is counted. One that runs out of steps may have up to 50 meV left. The size correction (after Kumagai and Oba) uses a static permittivity of 10.5.", "Only the nearest neighbours are listed, so longer bonds may be left out.", "The remaining notes are on the crystal's structure and ground state.", "The gap in r²SCAN is typically 20 to 30% too narrow, by our tests."], "caution": "Some of these results are doubtful; see the notes after them.", "values": {"host_band_gap_eV": 4.4, "stable_charges": [0, -1], "further_charges_may_be_stable": true, "transition_levels": [{"charges": "0/-1", "above_valence_band_eV": null, "below_conduction_band_eV": null}]}, "structure": {"origin_choice": 2, "cell": {"a": 8.328}, "sites": [["Zn", "8a", 0.125, 0.125, 0.125], ["Ga", "16d", 0.5, 0.5, 0.5], ["O", "32e", 0.2616, 0.2616, 0.2616]], "relaxed_in": "r²SCAN", "starting_structure": "a calculated one from the Materials Project"}, "ground_state": {"method": "r²SCAN", "program": "our DFT code", "energy_above_hull_meV_per_atom": 0, "magnetic_order": "none"}, "notes_on_the_results": {"notes": ["VASP then ran HSE06 on two of the defect's structures and on the perfect cell, with the atoms held. Those are the states that were stable in r²SCAN or might become so, and the hybrid hasn't tested any other charge. The valence-band top is the perfect cell's highest level, moved by r²SCAN's step from its k-point to the true top, and the gap of 4.4 eV is HSE06's by our DFT code.", "As the Fermi level rises through the gap, the defect's charge goes from 0 to −1. (0/−1) isn't settled: at a charge of 0, the study in r²SCAN, with self-interaction taken out, traps its hole, and the hybrid binds it less than that study does, and by under 0.6 eV if at all, on a structure from that study. It isn't known whether the defect can turn positive.", "Counting from the valence-band top, the study from r²SCAN's energies, in the same gap, has (0/−1) at 0.95 eV. That study's energy at a charge of 0 isn't plain r²SCAN's, whose self-interaction tends to spread a carrier. The trapped hole's energy is taken from its orbital, as calculated in the same structure without that carrier.", "At a charge of −1, it has 6 O at 2.05 Å, where Ga had 6 O at 1.99 Å.", "With self-interaction taken out, the study in r²SCAN traps a hole 0.95 eV from the valence-band top, at a charge of 0. Methods can differ by half an eV or more on such a carrier, even on one structure.", "These further numbers aren't settled. A state at a charge of 0 isn't counted, since a carrier is bound less than in r²SCAN with its self-interaction taken out. If it is counted, then by HSE06's own states, at 0 and −1, (0/−1) lies 0.48 eV above the valence-band top.", "No starting structure put a second hole into the first one's distortion, so a state with two may lie lower than any here, which would deepen its level or add one.", "HSE06 often makes so wide a gap too narrow, by a few tenths of an eV or, in the widest, by over 2 eV, so levels may lie further from one edge or both than is given, and one just inside the true gap may be missed.", "The remaining notes are on the crystal's structure and ground state.", "Learned potentials relaxed some other structures of this formula and put them higher, and DFT didn't calculate them, so one may still be lower."]}, "run_times": {"this_property": ["Our DFT code, r²SCAN single point (14 atoms, 4×4×4 k-mesh): 5 s on 4 vCPUs (Intel Xeon Platinum 8259CL).", "Our DFT code, HSE06 single point with band energies (14 atoms, 4×4×4 k-mesh, bands at 1 k-point): 22 s on 16 vCPUs (AMD EPYC).", "Our DFT code, r²SCAN single point with band energies (14 atoms, 5×5×5 k-mesh, bands at 4 k-points): 6 s on 4 vCPUs (AMD EPYC).", "Our DFT code, r²SCAN DFPT Γ-point phonons, permittivity and Born charges with their ground state (14 atoms, 4×4×4 k-mesh, 4×4×4 k-mesh for the density and further k-points of its own for the field's response): 13 s on 16 vCPUs (AMD EPYC).", "pydefect, finite-size charge corrections, 14 runs: 2 to 4 s each on 4 vCPUs, summing to 32 s.", "Its runs, timed or not, include those on the perfect crystal, and the semilocal search for the defect's structures."]}}